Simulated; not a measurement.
{"what": "The least recoil energy that knocks S off a surface, as in sputtering and in the ion step of plasma atomic layer etching", "surface": "bare Mo(100), then modified (added S: 8 in the cell, or 10.1 per nm²)", "kick": "It's given to the S atom, along the outward normal.", "series": "Other records change the material, its ending, the modifier, its coverage, the kicked atoms or the angle.", "method": "Born–Oppenheimer molecular dynamics in plane-wave PAW DFT, with r²SCAN in VASP, a cutoff of 400 eV and no dipole correction. It has a shifted 2×2 mesh, Gaussian smearing of 0.2 eV, whose free energy it follows, and the PAW files Mo and S.", "search": "The kicked atoms are given one common velocity, and the rest start still, at 0 K. Velocity Verlet moves them on VASP's forces, with no thermostat and a time step that keeps each move under about 0.1 Å. As bonds stretch, the electrons are solved again from spin-polarised starts, and a lower state is taken. A trial near the threshold then goes back to about where that state became the lower. The energy that it still gains is added to the outward motion of the kicked atoms and their ligands. A trial ends once the leading atom has turned back, or has come clear, with whatever it carries, by 2.5 Å more than the covalent radii's sum and at least 4 Å, or by 0.8 Å less once it's over the whole slab and pulled by under 0.2 eV/Å. One that does neither in 1.6 ps or 700 steps, or that nears the slab's next image, counts as not leaving. One that is clear counts as leaving if it has energy to spare. That is its kinetic energy along the normal, less the binding that remains and the numerical drift of the total energy, of which a hot molecule, or one with atoms that weren't kicked, is charged only its rise's share. The binding comes from the slab and the fragment calculated apart, each neutral and as it stands. Kicks are tried until one that takes it off and one that doesn't lie within 6%. That assumes that a stronger kick never does less, which can fail where the atom runs into others or can take them with it. Where that seemed likely, a weaker kick was tried too.", "limits": "This is one site and one direction, and counts only the first flight. What leaves is taken to be neutral, and the electrons stay in their lowest state that was found. Their total spin is free to change, which a real flight may be too quick for, and would then cost more. There are no vibrations, which would spread the threshold, and no spin–orbit coupling, which would lower it for a heavy open-shell atom. It isn't the ion energy at which sputtering begins, since an ion passes on only part of its energy, and that has to be turned outwards.", "check_against_measurements": "Three thresholds in r²SCAN were checked against electron-beam damage. A threshold's largest part is the energy to free an atom, which was checked by 24 elements' cohesive energies, without zero-point or spin–orbit terms. In r²SCAN those are a mean of 0.36 eV (6%) off, and the differences between elements 0.51 eV (25%), of which 94% have the right sign. The three thresholds meet the marks that were set beforehand, but those differences miss theirs, of 20%, so a comparison between elemental solids is rough. Its bonds to other elements weren't checked.", "slab": "Mo₅₆S₈, over 79 Å². The slab was cut from the bulk crystal, with 7 atomic layers. The lowest 2 are held at the bulk's places. The modified layer is the lowest, in r²SCAN+rVV10 in our DFT code, of those that learned potentials proposed after 16,914 trial structures. A plasma leaves a layer that is less ordered, and often thicker. Its lattice is r²SCAN+rVV10's, from our DFT code. Its free atoms were relaxed in r²SCAN in VASP, to a largest force of 0.04 eV/Å.", "threshold_in_r²SCAN": {"eV": 5.53, "between_eV": [5.403, 5.7], "found": "where the spare energy vanishes, by interpolation", "the_S_leaves_just_above_it_as": "S", "ratio_to_the_frozen_removal_energy": 1.02}, "the_kicked_atoms": {"about": "In r²SCAN, before the kick. Bonds are judged by distance, up to 1.25 times the covalent radii's sum, but none is counted between a compound's cations, and only one for an H on a non-metal. Bader's charges scatter by about 0.1 e between like atoms.", "kicked_mass_Da": 32.1, "depth_of_the_S_under_the_highest_atom_Å": 0.0, "bonds_to_the_rest_Å": {"S–Mo": [2.5, 2.5, 2.5, 2.5]}, "Bader_charges_e": {"the_kicked_S": -0.71, "mean_of_the_atoms_that_hold_it": {"Mo": 0.62}}}, "frozen_removal_energy": {"about": "The energy to take the kicked atoms far away with every atom frozen, theirs and the slab's, as single points on the r²SCAN structure. The slab and the free atoms are each neutral, and each the lowest that a few starting spins led to. The other methods start from r²SCAN's electronic states, and only rVV10 has long-range dispersion. Nothing relaxes, so it's more than a desorption energy.", "eV": {"r²SCAN": 5.4, "r²SCAN+rVV10": 5.64, "PBEsol": 6.1, "RPBE": 4.89}, "the_methods": "agree that it costs energy", "spread_eV": 1.21, "spread_%_of_r²SCAN's": 22.4, "moments_in_r²SCAN_μB": {"free S": 2, "the slab that is left": 0.06}}, "trials_in_r²SCAN": [{"kick_eV": 5.403, "outcome": "S comes clear, but would fall back", "after_fs": 146, "steps_calculated": 48, "highest_rise_Å": 2.98, "kinetic_energy_along_the_normal_eV": 0.08, "binding_that_remains_eV": 0.21, "spare_eV": -0.13, "gained_by_changes_of_spin_state_eV": 0.06, "drift_of_the_total_energy_%_of_the_kick": -0.2}, {"kick_eV": 5.7, "outcome": "S leaves", "after_fs": 112, "steps_calculated": 40, "highest_rise_Å": 3.05, "kinetic_energy_along_the_normal_eV": 0.35, "binding_that_remains_eV": 0.19, "spare_eV": 0.18, "gained_by_changes_of_spin_state_eV": 0.07, "drift_of_the_total_energy_%_of_the_kick": -0.3}, {"kick_eV": 7.866, "outcome": "S leaves", "after_fs": 64, "steps_calculated": 38, "highest_rise_Å": 3.12, "kinetic_energy_along_the_normal_eV": 2.55, "binding_that_remains_eV": 0.19, "spare_eV": 2.38, "gained_by_changes_of_spin_state_eV": 0.02, "drift_of_the_total_energy_%_of_the_kick": -0.2}], "the_slowest_flight_that_left": {"about": "In r²SCAN, after the kick of 5.7 eV. The rise, the kinetic energy and the pull are along the normal, for the centre of mass of the kicked atoms with any ligands that hung on them, less any that have broken away. Their moment is that within the PAW spheres, which hold only part of it.", "columns": ["fs", "rise_Å", "kinetic_energy_eV", "the_cell's_potential_energy_eV", "pull_back_eV_per_Å", "moment_μB"], "rows": [[9.22, 0.52, 4.71, 0.99, 3.12, 0.0], [20.33, 1.05, 2.93, 2.72, 3.31, 0.0], [35.26, 1.58, 1.38, 4.22, 2.5, 0.0], [52.57, 2.01, 0.84, 4.78, 0.9, 0.79], [77.73, 2.51, 0.51, 5.08, 0.45, 0.93], [111.7, 3.05, 0.35, 5.17, 0.12, 0.97]], "hardest_pull_eV_per_Å": 3.45, "at_a_rise_of_Å": 0.79, "as_S_comes_clear": {"angle_from_the_normal_deg": 0, "kinetic_energy_of_its_sideways_motion_eV": 0.0, "kinetic_energy_of_the_slab_eV": 0.16, "largest_move_of_an_atom_of_the_slab_Å": 0.12}}, "least_energy_of_a_particle_that_could_give_the_kick": {"about": "By the kinematics of one elastic head-on collision, from the r²SCAN threshold. They hold only for one direct hit from behind the atom, as by an electron that has crossed a thin foil, and aren't thresholds for a plasma's ions.", "an_ion_eV": {"He": 14.0, "Ne": 5.83, "Ar": 5.59, "Kr": 6.9, "Xe": 8.76}, "an_electron_keV": 75.2}, "tests_of_the_method": {"The frozen removal energy in r²SCAN on a shifted 4×4 mesh": {"eV": 5.54, "difference_eV": 0.14, "difference_%": 2.5}}, "structure": {"about": "In Å, with atoms counted from 0.", "cell": [[8.893, 0.0, 0.0], [0.0, 8.893, 0.0], [0.0, 0.0, 25.0]], "symbols": ["Mo", "Mo", "Mo", "Mo", "Mo", "Mo", "Mo", "Mo", "Mo", "Mo", "Mo", "Mo", "Mo", "Mo", "Mo", "Mo", "Mo", "Mo", "Mo", "Mo", "Mo", "Mo", "Mo", "Mo", "Mo", "Mo", "S", "S", "Mo", "Mo", "Mo", "Mo", "Mo", "Mo", "Mo", "Mo", "Mo", "Mo", "S", "S", "Mo", "Mo", "Mo", "Mo", "Mo", "Mo", "Mo", "Mo", "Mo", "Mo", "S", "S", "Mo", "Mo", "Mo", "Mo", "Mo", "Mo", "Mo", "Mo", "Mo", "Mo", "S", "S"], "positions": [[0.0, 2.223, 2.0], [2.223, 4.446, 2.0], [0.0, 6.67, 2.0], [2.223, 0.0, 2.0], [4.446, 2.223, 2.0], [6.67, 4.446, 2.0], [4.446, 6.67, 2.0], [6.67, 0.0, 2.0], [0.0, 0.0, 3.572], [2.223, 2.223, 3.572], [0.0, 4.446, 3.572], [2.223, 6.67, 3.572], [4.446, 0.0, 3.572], [6.67, 2.223, 3.572], [4.446, 4.446, 3.572], [6.67, 6.67, 3.572], [0.001, 6.67, 5.144], [-0.001, 2.223, 5.144], [0.0, 4.446, 6.701], [0.0, 0.0, 6.701], [0.016, 2.223, 8.297], [-0.016, 6.67, 8.296], [0.0, 0.0, 9.807], [0.0, 4.446, 9.807], [0.27, 6.67, 11.485], [-0.27, 2.223, 11.485], [2.223, 6.67, 13.048], [2.223, 2.223, 12.172], [2.223, 8.891, 5.144], [2.223, 4.448, 5.144], [2.223, 6.669, 6.675], [2.223, 2.223, 6.686], [2.223, 4.43, 8.296], [2.223, 8.909, 8.296], [2.223, 2.223, 9.746], [2.223, 6.67, 9.726], [2.223, 8.622, 11.485], [2.223, 4.717, 11.485], [4.446, 8.893, 12.5], [4.446, 4.446, 12.5], [4.448, 11.116, 5.144], [4.445, 6.67, 5.144], [4.446, 8.893, 6.701], [4.446, 4.446, 6.701], [4.463, 6.67, 8.297], [4.43, 11.116, 8.296], [4.446, 4.446, 9.807], [4.446, 8.893, 9.807], [4.717, 11.116, 11.485], [4.176, 6.67, 11.485], [6.669, 11.116, 13.048], [6.67, 6.67, 12.172], [6.669, 4.445, 5.144], [6.67, 0.001, 5.144], [6.67, 2.223, 6.675], [6.67, -2.223, 6.686], [6.67, -0.016, 8.297], [6.67, 4.463, 8.296], [6.67, -2.223, 9.746], [6.67, 2.223, 9.726], [6.67, 4.176, 11.485], [6.669, 0.271, 11.485], [8.893, 4.446, 12.5], [8.893, 0.0, 12.5]], "held_atoms": [0, 1, 2, 3, 4, 5, 6, 7, 8, 9, 10, 11, 12, 13, 14, 15], "kicked_atoms": [26], "direction_of_the_kick": [0, 0, 1], "moves_of_over_0.2_Å_by_the_end_of_the_trial_at_5.7_eV": {"S 26": [0.0, 0.0, 3.05]}}, "run_times": ["r²SCAN relaxation in VASP (64 atoms): 1,311 s on 32 vCPUs (Intel Xeon).", "single point in VASP (r²SCAN), 7 runs (63 to 64 atoms): 419 to 1,663 s each on 32 vCPUs (AMD EPYC, Intel Xeon).", "single points of a free atom or molecule in VASP, in several spin states (r²SCAN) (1 atoms): 117 s on 16 vCPUs (AMD EPYC).", "a leg of a r²SCAN trajectory in VASP, 6 runs (64 atoms): 2,665 to 5,425 s each on 32 vCPUs (AMD EPYC, Intel Xeon).", "single points in VASP (r²SCAN, r²SCAN+rVV10, PBEsol, RPBE), 2 runs (63 to 64 atoms): 305 to 393 s each on 32 vCPUs (AMD EPYC).", "single points of a free atom or molecule in VASP, in several spin states (r²SCAN, r²SCAN+rVV10, PBEsol, RPBE) (1 atoms): 101 s on 16 vCPUs (AMD EPYC).", "r²SCAN single point in VASP, with Bader's charges by critic2 (64 atoms): 235 s on 32 vCPUs (Intel Xeon)."]}